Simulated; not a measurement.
{"formula": "RbLaW2O8", "space_group": "C2/m", "property": "point defect", "of": {"defect": "O vacancy", "site": ["O", "4i", 0.4859, 0, 0.6547]}, "method": {"name": "HSE06 supercell at one k-point, with the atoms held where r²SCAN left them after a search in PBEsol, and corrected for its size", "program": "VASP 6.6.1, with our DFT code for the band gap and the permittivities, and pydefect 0.10.1 for the correction", "known_error": "Seven anion vacancies' levels were 0.5 eV from measured ones on average."}, "notes": ["The remaining notes are on the crystal's structure and ground state.", "In a wide-gap oxide of Ti, V, Nb, Ta, Mo or W, the gap in r²SCAN is typically 0 to 15% below the measured edge of absorption, by our tests."], "caution": "Some of these results are doubtful; see the notes after them.", "values": {"host_band_gap_eV": 5.2, "stable_charges": [2, 1, 0, -1, -2], "transition_levels": [{"charges": "+2/+1", "above_valence_band_eV": 3.08, "below_conduction_band_eV": 2.12}, {"charges": "+1/0", "above_valence_band_eV": 3.35, "below_conduction_band_eV": 1.85}, {"charges": "0/-1", "above_valence_band_eV": 4.65, "below_conduction_band_eV": 0.54}, {"charges": "-1/-2", "above_valence_band_eV": 4.68, "below_conduction_band_eV": 0.52}]}, "structure": {"cell": {"a": 10.39, "b": 10.941, "c": 7.682, "beta": 126.03}, "sites": [["Rb", "4i", 0.1853, 0, 0.5322], ["La", "4g", 0, 0.1973, 0], ["W", "4h", 0, 0.3369, 0.5], ["W", "4i", 0.3024, 0, 0.0672], ["O", "4i", 0.0836, 0, 0.9084], ["O", "4i", 0.4859, 0, 0.6547], ["O", "8j", 0.0438, 0.2389, 0.3571], ["O", "8j", 0.1667, 0.3745, 0.0519], ["O", "8j", 0.2154, 0.3743, 0.7307]], "relaxed_in": "r²SCAN", "starting_structure": "a measured one from the Crystallography Open Database"}, "ground_state": {"method": "r²SCAN", "program": "our DFT code", "energy_above_hull_meV_per_atom": 0, "magnetic_order": "none"}, "notes_on_the_results": {"notes": ["Charges from +2 to −2 were calculated, in a supercell of 96 atoms whose images lie 10.9 Å apart. There, at one mean-value k-point, away from Γ, VASP relaxed 13 defect structures with PBEsol, and then, with r²SCAN, the best at each charge that the defect held. A relaxation stops, often at its first step in the second functional, once it is predicted to gain under 4 meV more in the first or 8 meV in the second, and that gain is counted. One that runs out of steps may have up to 50 meV left. The size correction (after Kumagai and Oba) uses a static permittivity of 12.3 to 14.2 by axis. Of three sites it is on the one that is lowest at a charge of +2, by 0.12 and 0.38 eV in PBEsol. Its other charges were started only there, and on another site its levels may differ. Of the five sites that O has, only three were calculated.", "VASP then ran HSE06 on five of the defect's structures and on the perfect cell, with the atoms held. Those are the states that were stable in r²SCAN or might become so, and the hybrid hasn't tested any other charge. The valence-band top is the perfect cell's highest level, moved by r²SCAN's step from its k-point to the true top, and the gap of 5.2 eV is HSE06's by our DFT code. These values leave out spin–orbit coupling, which narrows the ground state's gap by 0.08 eV.", "As the Fermi level rises through the gap, the defect's charge goes from +2 to +1, then 0, then −1, then −2. (+2/+1) lies 3.08 eV above the valence-band top and 2.12 eV below the conduction-band bottom. (+1/0) lies 3.35 eV above the valence-band top and 1.85 eV below the conduction-band bottom. (0/−1) lies 4.65 eV above the valence-band top and 0.54 eV below the conduction-band bottom. (−1/−2) lies 4.68 eV above the valence-band top and 0.52 eV below the conduction-band bottom.", "Counting from the valence-band top, the study from r²SCAN's energies, in the same gap, has (+2/+1) at 3.03 eV; (+1/0) at 3.34 eV; (0/−1) at 4.54 eV; (−1/−2) at 4.66 eV.", "At a charge of +2, its 3 nearest W (at first 1.97 to 2.20 Å away) move about 0.15 Å outwards. At a charge of +1, with one unpaired electron and 52% of the atoms' spin on one W, its 3 nearest W (at first 1.97 to 2.20 Å away) move about 0.1 Å outwards. At a charge of 0, its 3 nearest W (at first 1.97 to 2.20 Å away) move by under 0.05 Å on average. At a charge of −1, with one unpaired electron and 65% of the atoms' spin on two W, its 3 nearest W (at first 1.97 to 2.20 Å away) move by up to 0.1 Å outwards and 0.2 Å inwards. At a charge of −2, its 3 nearest W (at first 1.97 to 2.20 Å away) move by up to 0.3 Å inwards.", "The charge −1 is stable by only 0.01 eV, which is within this method's error, so it may not be stable at all. In the study in r²SCAN, the last electron at a charge of −1 and −2 is bound hardly more deeply, if at all, than one that traps itself in the perfect crystal, which gains 0.73 eV with its self-interaction avoided. So it may belong or pass to the host, and those charges may not be stable. In such a compound of W, HSE06's gap may be too wide as well as too narrow, and the levels' depths err with it.", "Another form of this crystal is 2 meV per atom lower, so this one may be unstable to a distortion that this supercell can't hold."]}, "run_times": {"this_property": ["Our DFT code, r²SCAN single point (24 atoms, 3×3×3 k-mesh): 12 s on 4 vCPUs (Intel Xeon 6975P-C).", "Our DFT code, HSE06 single point with band energies (24 atoms, 16 k-points, bands at 4 k-points): 57 s on 16 vCPUs (AMD EPYC).", "Our DFT code, r²SCAN single point with band energies (24 atoms, 60 k-points, bands at 4 k-points): 9 s on 16 vCPUs (Intel Xeon).", "Our DFT code, r²SCAN DFPT Γ-point phonons, permittivity and Born charges with their ground state (24 atoms, 3×3×3 k-mesh, further k-points of its own for the field's response): 6 s on one H100 GPU.", "pydefect, finite-size charge corrections, 19 runs: 1 to 3 s each on 4 vCPUs, summing to 42 s.", "Its runs, timed or not, include those on the perfect crystal, and the semilocal search for the defect's structures."]}}